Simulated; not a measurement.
{"formula": "La2CoCuN", "space_group": "P4/mmm", "property": "plasma frequency and Fermi velocity", "method": {"name": "r²SCAN", "program": "The DFT code and BoltzTraP2 26.3.1", "known_error": "In our tests on 28 metals, its plasma frequencies missed the measured ones by 13% in the median and were mostly too high, most of all in the magnets Fe and FeSn, at 1.7 and 2.6 times the measured."}, "notes": ["BoltzTraP2 interpolated the bands from 469 irreducible k-points. The sums over the Fermi surface are at 300 K, without spin–orbit coupling, averaged over magnetic domains. The plasma frequency is Drude's, unscreened. All electrons are taken to have one mean free path λ, which isn't calculated. Correlations that make electrons heavier are left out.", "These are the figures of the magnetic order that is given, and can change much with that order.", "The remaining notes are on the crystal's structure and ground state.", "r²SCAN can give a metal moments that are too large, or that the real one lacks, and can choose the wrong order."], "structure": {"cell": {"a": 5.209, "c": 3.644}, "sites": [["La", "2e", 0, 0.5, 0.5], ["Co", "1a", 0, 0, 0], ["Cu", "1c", 0.5, 0.5, 0], ["N", "1b", 0, 0, 0.5]], "relaxed_in": "r²SCAN", "starting_structure": "a calculated one from the Alexandria database"}, "values": {"plasma_frequency_eV": 3.28, "rms_fermi_velocity_1e5_m_per_s": 3.67, "resistivity_times_mean_free_path_1e-16_ohm_m2": 18.3, "lowest_plasma_frequency_eV": 3.02, "highest_plasma_frequency_eV": 3.75, "resistivity_times_mean_free_path_along_best_axis_1e-16_ohm_m2": 13.3, "resistivity_times_mean_free_path_along_worst_axis_1e-16_ohm_m2": 22.4}, "ground_state": {"method": "r²SCAN", "program": "dft", "energy_above_hull_meV_per_atom": 114, "magnetic_order": "antiferromagnetic"}, "notes_on_the_results": {"notes": ["The plasma frequency is 3.02 eV in the ab plane and 3.75 along c, with a root mean square of 3.28. On their own k-mesh, these sums have 0.60 states per eV and atom at the Fermi level.", "The resistivity times λ is 22.4 × 10⁻¹⁶ Ω m² in the ab plane and 13.3 along c, with a harmonic mean of 18.3."]}, "run_times": {"this_property": ["r²SCAN single point with band energies, 5 runs (10 atoms, 420 k-points, spin-polarised): from 27 s (bands at 195 k-points) to 2.2 min (bands at 320 k-points) on 16 vCPUs (Intel Xeon), summing to 5.5 min.", "BoltzTraP2, band interpolation and Boltzmann transport, 3 runs (10 atoms): from 5 s (16 bands, 195 irreducible k-points) to 7 s (16 bands, 469 irreducible k-points) on 4 vCPUs (AMD EPYC), summing to 18 s.", "Together these used 88 vCPU-minutes."]}}